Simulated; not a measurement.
{"property": "XPS core-level shifts at a defect", "host": "crystalline InGaZnO₄, with Ga and Zn ordered in rows", "formula": "InGaZnO4", "space_group": "P2/m", "defect": "Rh on a site of Ga", "symbol": "Rh_Ga(+2)", "charge": 2, "series": ["Core-level shifts of the host's atoms around a guest on a site of Ga in crystalline InGaZnO₄, with Ga and Zn ordered in rows"], "method": "Every value is calculated by DFT, and not measured, in the plane-wave PAW program VASP 6.6.1. The cell has 168 sites, on a lattice from r²SCAN in our DFT code, with one mean-value k-point, a cutoff of 410 eV, a finer grid for the density than usual and the PAW files Ga_d_GW, In_d, O, Rh_pv and Zn. The start is the lowest state of this charge in an earlier search of many sites, shapes and spins, in r²SCAN and HSE06. Its relaxation is in the meta-GGA r²SCAN, as a closed shell. That state's bonds, charges and core levels are used to choose at most three atoms, within 5.5 Å of the defect. On that structure, r²SCAN, the screened hybrid HSE06 and the GGA PBEsol give each one's binding energy as the difference of two total energies (ΔSCF), without and with a whole core hole. Its electron leaves the cell, the valence electrons relax, and the atoms and the other core electrons are held. The hole has no spin, and there is no spin–orbit coupling. Such an energy holds a constant of the PAW file, so only its shift is given, from a reference in the same supercell. Our own code aligns each cell with the perfect one by its far atoms' core levels, and takes out the potential of a charged defect's images, as Kumagai and Oba's point charges (Phys. Rev. B 89, 195205) in the crystal's calculated static permittivity. Bader charges are from critic2, with the smooth valence density summed in the whole density's basins, so they can differ from all-electron ones. The warm-ups start from neutral atoms' density, which in a charged cell draws a harmless warning from VASP's mixer (BRMIX).", "definitions": "A positive shift is to a higher binding energy. It's that between two peaks of one sample, with one Fermi level, in the limit of few defects. A defect that moves the Fermi level also moves all the peaks together, which isn't counted. A charged defect's own potential is counted, with no screening by free carriers or by a nearby defect of the other sign. The initial-state part is from the Kohn–Sham core level in the ground state, and the screening part is the rest, which is negative where the electrons screen the hole better than at the reference. The final state is the one that an SCF with a closed shell reached, and there are no satellites, widths or intensities. Few atoms lie beside a dilute defect, so a shift doesn't show that its peak could be seen. A small v is a vacancy.", "lab_check": "This method missed its lab check, whose mark was a mean miss of 25%. On 36 shifts of a host's atom with one or two known bonds changed, r²SCAN's mean miss was 0.63 eV, or 56% of the measured shifts' mean size (59% in HSE06 and 52% in PBEsol). Of the 34 that were measured at 0.3 eV or more, it gave 33 the right sign and 1 almost no shift, but it gave the smaller shift of Si–H in silicon the wrong sign. All are lines of O, C, Si, Ge or As, so no metal's line was checked, and none was measured at a lone defect in a bulk crystal. They are of the same bond at a surface, at an interface or in a film, where its strain, screening and charge differ. Our shift was too large in 13 of the 14 where our defect was charged (mostly O–H), and too small in 15 of the 22 where it was neutral. On 6 shifts between two forms of a guest, mostly in heavily doped or implanted samples, r²SCAN's mean miss was 2.55 eV (89%), with every sign right. Most of that miss is from two shifts in SiO₂ between forms of opposite charge, which it made about 2.5 times too large.", "known_error": "In our tests in r²SCAN, a cell about twice as large moved 35 shifts at 16 charged defects by a mean 0.02 eV (1.5% of their mean size) and at most 0.08, and 12 shifts at 6 neutral ones by a mean 0.04 eV (6%) and at most 0.15, at a deep defect in silicon. A cutoff of 600 eV with harder PAW files for the light elements moved 20 shifts by a mean 0.01 eV (0.7%). Like atoms' core levels in the perfect cells differ by up to 0.04 eV, and mostly by under 0.01, so a shift of under 0.1 eV means little. Searching 47 defects again, with three times the random moves, found a state that was over 0.1 eV lower at 5 of their 154 stable charges (3%), all in oxides.", "notes": ["Rh's own line isn't given, as this defect is the reference for Rh's other forms in this crystal."], "lines": [{"line": "O 1s", "atom": "O2", "which": "the O whose bonds the defect changes most, or one of several such, which is on or near a site of its own, 1.8 Å from the nearest part of the defect", "neighbours_in_r²SCAN": "1 Rh at 1.82 Å and 2 Zn at 2.07 to 2.08 Å", "Bader_charge_in_r²SCAN_e": -0.95, "against": "the line of O on the same kind of site in the perfect crystal", "no_value": {"r²SCAN": "With the core hole, the far atoms feel about half of the usual charge or less, by a rough test of ours. So unless a filled defect level is only polarised, the valence band may have given the defect much of an electron, leaving a hole spread over the cell, whose energy this cell can't give."}}, {"line": "Zn 2p", "atom": "Zn15", "which": "of the Zn at and around the defect, the one with the largest initial-state shift, which is on or near a site of its own, 3.4 Å from the nearest part of the defect", "neighbours_in_r²SCAN": "5 O at 1.95 to 2.27 Å", "Bader_charge_in_r²SCAN_e": 1.35, "against": "the line of Zn in the perfect crystal", "note": "With the hole the lowest empty level lies only 0.20 eV in PBEsol above the highest filled one, at this k-point. So some charge may have fallen towards that hole, or another final state may lie close by, and this shift is less sure.", "shift_eV": {"r²SCAN": 0.87, "HSE06": 0.91, "PBEsol": 0.82}, "agreement_between_methods": "The three methods agree on the sign. They span 0.09 eV, or 10% of their mean size.", "parts_in_r²SCAN_eV": {"initial_state": 1.2, "screening": -0.33}, "alignment_and_images_included_in_r²SCAN_eV": 0.56, "reference_sites_in_r²SCAN": [{"neighbours": "5 O at 1.97 to 2.34 Å", "Bader_charge_e": 1.33}]}, {"line": "Ga 2p", "atom": "Ga7", "which": "of the Ga at and around the defect, the one with the largest initial-state shift, which is on or near a site of its own, 3.2 Å from the nearest part of the defect", "neighbours_in_r²SCAN": "5 O at 1.86 to 2.42 Å", "Bader_charge_in_r²SCAN_e": 1.91, "against": "the line of Ga in the perfect crystal", "shift_eV": {"r²SCAN": 0.87, "HSE06": 0.95, "PBEsol": 0.8}, "agreement_between_methods": "The three methods agree on the sign. They span 0.15 eV, or 17% of their mean size.", "parts_in_r²SCAN_eV": {"initial_state": 0.95, "screening": -0.08}, "alignment_and_images_included_in_r²SCAN_eV": 0.57, "reference_sites_in_r²SCAN": [{"neighbours": "5 O at 1.88 to 2.15 Å", "Bader_charge_e": 1.93}]}], "structure_in_r²SCAN": {"shape": "One Rh lies on a 5-fold site of Ga, with 5 O at 1.82 to 2.06 Å.", "largest_force_eV_per_Å": 0.03, "triplet_above_the_closed_shell_at_this_structure_and_k_point_eV": 0.5, "nearest_and_most_shifted_atoms": {"columns": "atom, x, y and z (Å from the defect's middle), Bader charge (e), and initial-state shift (eV; Ga 2p, In 3d, O 1s and Zn 2p) from its own site in the perfect crystal, or for one of the defect's own atoms from its reference", "rows": ["Rh1 0.000 0.000 0.000 +1.68 –", "O2 1.565 0.915 -0.138 -0.95 +2.58", "O3 -1.593 0.951 -0.159 -1.02 +2.18", "O4 0.022 -1.858 -0.142 -1.02 +2.16", "O5 -0.013 -0.007 1.973 -1.13 +1.25", "O6 0.055 0.029 -2.064 -1.17 +1.64", "Ga7 1.650 0.954 -2.555 +1.91 +0.95", "Zn8 -1.699 0.938 -2.577 +1.32 +0.88", "Zn9 -0.036 -1.940 -2.582 +1.32 +0.89", "Ga10 1.727 -2.906 0.037 +1.93 +0.91", "Ga11 -1.653 2.955 0.029 +1.93 +0.92", "Zn12 -3.396 -0.046 0.092 +1.35 +1.04", "Zn13 -1.732 -2.923 0.102 +1.35 +1.04", "Zn14 3.398 -0.020 0.121 +1.36 +1.19", "Zn15 1.678 2.972 0.123 +1.35 +1.20", "In16 -1.673 0.963 3.116 +1.95 +0.55"]}, "primitive_cell_Å": ["6.6346 0.0248 0.0275", "-1.6479 2.8543 0.0000", "1.6985 0.9806 8.6074"], "supercell_matrix": [[-2, -3, 1], [0, 3, -1], [-1, -3, -1]], "nearest_image_Å": 13.2}, "run_times": ["r²SCAN relaxation in VASP, with core levels and a triplet's single point (168 atoms): 3,370 s on 16 vCPUs (AMD EPYC).", "r²SCAN relaxation of the perfect cell in VASP, with core levels (168 atoms): 1,183 s on 16 vCPUs (AMD EPYC).", "r²SCAN single point in VASP, and its Bader charges in critic2, 2 runs (168 atoms): 760 to 1,208 s each on 16 vCPUs (AMD EPYC).", "r²SCAN single points without a core hole and with each, in VASP, from a semilocal warm-up, 4 runs (168 atoms): 829 to 3,396 s each on 16 vCPUs (AMD EPYC, Intel Xeon).", "HSE06 single point without a core hole, in VASP, from a semilocal warm-up, 2 runs (168 atoms): 3,777 to 4,157 s each on 16 vCPUs (AMD EPYC).", "HSE06 single point with a core hole, in VASP, from a semilocal warm-up, 4 runs (168 atoms): 2,760 to 5,497 s each on 16 vCPUs (AMD EPYC).", "PBEsol single points without a core hole and with each, in VASP, from a semilocal warm-up, 3 runs (168 atoms): 487 to 1,901 s each on 16 vCPUs (AMD EPYC, Intel Xeon).", "PBEsol single point without a core hole, in VASP, from a semilocal warm-up (168 atoms): 293 s on 16 vCPUs (AMD EPYC)."]}